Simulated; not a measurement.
{"material": "amorphous La₃₆Si₃₄Al₃₀ oxynitride with 15% N", "nominal_atomic_percent": {"Al": 11.75, "La": 14.1, "N": 9.13, "O": 51.71, "Si": 13.32}, "how_its_cells_were_made": "The learned potential PET-MAD-S 1.6 cooled 6 melts of about 99 atoms (starting temperature 3800 to 4200 K) at 85 to 91 K/ps, with its pressure corrected to DFT's, to 45% of their starting temperature, and then to 300 K in a few ps. VASP, in r²SCAN+rVV10 without spin, then relaxed each glass's atoms and volume at 0 K. Springs kept the hot anions from pairing. So fast a quench leaves more disorder than a real glass has, and the composition may really crystallise or unmix.", "cell": "Number 6 of 6. One cell's values scatter about the glass's.", "atoms_in_the_cell": {"Al": 12, "La": 15, "N": 9, "O": 53, "Si": 13}, "structure": {"method": "A learned potential's quench, last relaxed in r²SCAN+rVV10 by our DFT code.", "cubic_cell_side_angstrom": 11.297, "positions_angstrom": {"Al": [[1.6, 8.17, 5.45], [3.8, 5.9, 10.99], [6.87, 8.1, 0.86], [10.2, 1.86, 10.35], [2.09, 9.97, 10.36], [8.49, 3.87, 8.4], [4.31, 9.71, 5.65], [10.8, 4.57, 10.57], [1.34, 6.53, 3.04], [4.58, 0.86, 9.58], [4.66, 10.62, 0.96], [4.21, 1.78, 2.84]], "La": [[1.89, 10.29, 2.89], [9.78, 10.58, 4.65], [9.92, 5.83, 5.18], [6.29, 5.16, 3.29], [0.1, 2.6, 2.68], [8.78, 7.31, 9.6], [5.85, 2.04, 6.34], [0.9, 11.13, 7.87], [10.62, 8.01, 1.23], [1.84, 6.92, 8.45], [7.57, 11.12, 10.95], [2.16, 2.34, 10.76], [2.93, 4.41, 5.29], [0.27, 3.39, 7.5], [6.5, 6.62, 6.88]], "N": [[1.73, 7.88, 1.87], [3.29, 8.31, 6.33], [7.42, 6.58, 4.83], [4.18, 2.53, 9.02], [2.44, 6.85, 4.42], [0.45, 9.88, 11.13], [3.94, 2.1, 4.66], [4.83, 5.34, 9.61], [5.26, 8.45, 4.56]], "O": [[5.15, 0.59, 11.2], [4.06, 4.73, 2.98], [6.41, 4.39, 0.4], [4.04, 0.07, 2.4], [1.33, 1.16, 4.1], [9.89, 0.7, 0.39], [2.0, 1.6, 6.61], [9.46, 4.61, 7.2], [7.98, 9.27, 4.17], [10.91, 6.78, 3.24], [0.33, 7.41, 6.45], [2.58, 7.16, 10.65], [6.91, 7.44, 2.47], [2.89, 0.19, 9.83], [7.17, 3.08, 4.67], [9.03, 7.45, 7.07], [6.78, 8.86, 8.05], [10.18, 1.25, 6.83], [0.41, 1.62, 9.39], [9.18, 0.68, 9.25], [11.2, 3.17, 0.31], [7.87, 2.37, 7.74], [0.78, 4.8, 9.4], [3.32, 9.49, 0.4], [1.99, 9.25, 8.77], [6.7, 6.82, 10.91], [5.51, 4.14, 7.23], [7.54, 2.04, 0.02], [5.45, 10.73, 6.47], [10.7, 10.32, 2.28], [9.11, 1.35, 3.6], [7.48, 5.11, 9.18], [6.05, 9.62, 0.9], [2.99, 4.72, 7.71], [5.61, 2.48, 2.03], [3.07, 10.86, 5.14], [4.33, 6.99, 1.01], [8.43, 8.72, 0.18], [3.03, 4.54, 0.42], [9.7, 3.82, 3.97], [0.71, 4.51, 5.61], [9.64, 3.44, 9.66], [10.06, 6.07, 11.1], [4.76, 5.95, 5.38], [1.5, 4.77, 2.59], [10.45, 9.76, 6.96], [7.94, 3.44, 2.23], [1.05, 0.79, 1.28], [0.71, 9.46, 4.68], [10.88, 7.86, 8.83], [2.81, 2.61, 2.02], [6.03, 0.03, 8.85], [7.88, 11.18, 7.01]], "Si": [[2.92, 4.23, 2.0], [6.35, 5.34, 10.36], [10.44, 8.2, 7.31], [6.93, 8.06, 4.04], [2.6, 1.15, 5.16], [4.35, 4.09, 8.43], [3.97, 7.34, 5.03], [11.14, 11.05, 0.85], [6.54, 10.37, 7.62], [8.85, 1.03, 7.7], [8.45, 2.82, 3.72], [6.84, 2.94, 1.09], [2.97, 7.89, 0.81]]}}, "density": {"method": "The volume that VASP's r²SCAN+rVV10 gave after the learned potential's quench.", "known_error": "It was 4% from the measured density (root mean square) in 45 oxide glasses and dense films.", "g_per_cm3": 4.32}, "thermal_conductivity": {"method": "Calculated by the harmonic theory of Allen and Feldman, in r²SCAN+rVV10 without spin, by our plane-wave PAW DFT code. That relaxed the cell's atoms again at its volume, to 0.003 eV/Å, and found its force constants by perturbation theory, at 500 eV and Γ. They were interpolated to 4×4×4 wavevectors, with the long-ranged forces of the Born charges. A mode's diffusivity sums its couplings to the others by the heat flux, and we gave that sum's delta function a Gaussian's standard deviation of 1.2 meV, which is four spacings of the lower half of the modes. The modes have Bose–Einstein statistics, and the structure is frozen at every temperature. Anharmonicity, the long free paths of sound waves, any electrons' heat and a film's interfaces are left out.", "known_error": "It usually reads low, and it failed its check on films. For about 55 bulk oxide glasses at room temperature, it gave a median 0.8 of the measured value, and 0.65 to 1.1 for eight in ten. About a quarter of those were measured as diffusivities, which we multiplied by our own heat capacities. For 19 oxide and nitride films the median was 0.8 too, but that range was 0.5 to 1.6, and it predicted the changes between one laboratory's films no better than assuming none. In–Zn and In–Ga–Zn oxides read 0.45 to 0.75, and no oxide of Hf or Zr could be checked. Other temperatures are nearly unchecked, and the cold values can be much lower still, as Si₃N₄'s was at 100 K.", "at_300_k_w_per_m_k": 0.712, "along_x_y_and_z_at_300_k_w_per_m_k": [0.685, 0.783, 0.668], "by_temperature_w_per_m_k": {"100 K": 0.371, "150 K": 0.505, "200 K": 0.598, "250 K": 0.664, "300 K": 0.712, "400 K": 0.773, "500 K": 0.809, "600 K": 0.832}}, "dielectric_response": {"method": "Perturbation theory in r²SCAN+rVV10 by our DFT code, on a shifted 2×2×2 mesh, with the ions' part from the harmonic modes at Γ. One soft mode can dominate that part in a cell.", "known_error": "These weren't themselves checked against measurements. In 356 oxide cells both constants were a median 2% above those of a method in VASP, whose static constant erred by about 25% against measured oxides. That one was 1.6 to 1.8 times too high for five of nine films with much La or Zr, and only 0.4 to 0.6 of the four highest measured constants, those of Nb₂O₅, SrTa₂O₆, LaLuO₃ and a bismuth borate.", "electronic_dielectric_constant": 3.4, "static_dielectric_constant": 15.1, "mean_born_charges_e": {"Al": 2.68, "La": 3.99, "N": -2.37, "O": -2.09, "Si": 3.07}}, "run_times": ["r²SCAN+rVV10 relaxation, perturbation theory with a field and Allen–Feldman sums in our DFT code (102 atoms): 504 s on 16 vCPUs (AMD EPYC)."]}